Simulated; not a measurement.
{"formula": "Li2PbGeS4", "space_group": "I-42m", "property": "relaxed structure and ground state", "method": {"name": "RPBE", "program": "dft", "in_general": "The crystal is relaxed with density functional theory in a plane-wave PAW code, using RPBE, a GGA functional, with spin. DFT starts from a learned potential's guess (PET-MAD or PET-OMat) where that lies near the starting structure, and from the starting structure too where the guess goes far. A few collinear magnetic orders are tried wherever a moment survives, and the relaxation keeps the starting symmetry unless such an order lowers it. All this is at 0 K, for perfectly ordered crystals, without zero-point energy, spin–orbit coupling, a Hubbard U or long-range dispersion forces.", "caveats": ["Spin–orbit coupling, which is left out, may narrow this gap. In our tests on 186 insulators with lead, pooled over methods from PBE and r²SCAN to hybrids and G₀W₀, it took 0.3 eV off the gap in the median, and up to 1.4."]}, "structure": {"cell": {"a": 6.572, "c": 8.295}, "sites": [["Li", "4d", 0, 0.5, 0.25], ["Pb", "2a", 0, 0, 0], ["Ge", "2b", 0, 0, 0.5], ["S", "8i", 0.1978, 0.1978, 0.343]], "relaxed_in": "RPBE", "starting_structure": "a measured one from the Crystallography Open Database", "before_relaxation": {"space_group": "I-42m", "cell": {"a": 6.522, "c": 7.76}, "sites": [["Li", "4d", 0, 0.5, 0.25], ["Pb", "2a", 0, 0, 0], ["Ge", "2b", 0, 0, 0.5], ["S", "8i", 0.197, 0.197, 0.3376]]}}, "values": {"volume_Å3_per_atom": 22.39, "density_g_per_cm3": 3.91, "formation_energy_eV_per_atom": -0.778, "band_gap_eV": 2.21, "least_direct_gap_eV": 2.3, "magnetic_order": "none"}, "measured": ["Measured at an unlisted temperature: a = 6.522 Å and c = 7.760 Å (Aitken et al., Chemistry of Materials, 2001; COD 4002652). The relaxed volume is 8.5% larger. In the measured cell, the relaxed fractional coordinates put every atom within 0.05 Å of its measured place."], "notes_on_the_results": {"notes": ["Relaxed Li₂PbGeS₄: space group I-42m, 8 atoms in the primitive cell, 22.39 Å³ per atom, 3.91 g/cm³", "Neighbours: Li has 4 S at 2.50 Å [LiS₄, with angles of 95 and 144°]. Pb has 8 S (4 at 3.10 and 4 at 3.39 Å) [PbS₈ triangular dodecahedron]. Ge has 4 S at 2.25 Å [GeS₄ tetrahedron]. S has 1 Ge at 2.25 Å, 2 Li at 2.50 Å and 2 Pb at 3.10 and 3.39 Å. The shortest Li–Pb distance is 3.89 Å and Li–Ge 3.89 Å.", "Formation energy: −0.778 eV per atom, from bcc Li (space group Im-3m), fcc Pb (space group Fm-3m), Ge (space group Fd-3m) and orthorhombic S₈ (space group Fddd).", "Magnetism: no moments survive from a start with parallel spins.", "Band gap (RPBE): 2.21 eV, indirect, from the zone-boundary point k = (0.5, 0, 0.5) to a point near k = (0.29, 0.29, 0.53). The least direct gap is 2.30 eV, at a point near k = (0.67, 0, 0.19). Spin–orbit coupling, which is left out, may narrow this gap. In our tests on 186 insulators with lead, pooled over methods from PBE and r²SCAN to hybrids and G₀W₀, it took 0.3 eV off the gap in the median, and up to 1.4. Here k is in the reciprocal axes of the conventional cell."]}, "run_times": {"this_calculation": ["The learned potential PET-MAD, first guess at the structure, which DFT may not use (8 atoms): 10 s on 4 vCPUs (Intel Xeon).", "RPBE single point (8 atoms, 75 k-points, spin-polarised): 15 s on 4 vCPUs (Intel Xeon).", "RPBE relaxation, 2 runs (8 atoms): 18 s (75 k-points, 9 steps) and 42 s (192 k-points, 5 steps) on 4 vCPUs.", "RPBE single point with band energies, 4 runs (8 atoms, 75 k-points): from 6 s (bands at 61 k-points) to 9 s (bands at 38 k-points) on 4 vCPUs, summing to 28 s.", "Together these used 7.5 vCPU-minutes."]}}